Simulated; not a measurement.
{"formula": "MgZn2WN4", "space_group": "I-42m", "property": "electronic permittivity and Born charges", "method": {"name": "HSE06 perturbation theory, with the ions held, on the structure from r²SCAN", "program": "dft", "known_error": "In our tests of HSE06 on 19 crystals without moments, the electronic permittivity was typically 2% from the measured one, and at worst 35% too low."}, "notes": ["The indices and the reflectance, at normal incidence, hold well below the gap and above the vibrations, and the polarisability is by Clausius and Mossotti's relation. A single permittivity is a mean over directions, and the single index and the reflectance follow from the mean electronic permittivity. The principal indices are listed lowest first, and the birefringence is their spread.", "Tensors have x along a and y in the plane of a and b, and a Born tensor is that of the atom at its site's listed position, with a row for each direction of the field.", "The structure's stability wasn't tested in HSE06.", "The values leave out spin–orbit coupling.", "The remaining notes are on the crystal's structure and ground state.", "The gap in r²SCAN is typically 20 to 30% too narrow, by our tests."], "values": {"electronic_permittivity": 5.48, "refractive_index": 2.34, "principal_refractive_indices": [2.297, 2.297, 2.426], "birefringence": 0.129, "reflectance_below_the_gap": 0.161, "electronic_polarisability_Å3_per_formula_unit": 14.2, "electronic_permittivity_tensor": [[5.28, 0, 0], [0, 5.28, 0], [0, 0, 5.89]], "born_charges_e": [{"site": "Mg", "mean": 2.17, "tensor": [[2.57, 0, 0], [0, 2.57, 0], [0, 0, 1.36]]}, {"site": "Zn", "mean": 2.18, "tensor": [[1.97, 0.49, 0], [-0.49, 1.97, 0], [0, 0, 2.61]]}, {"site": "W", "mean": 3.84, "tensor": [[3.61, 0, 0], [0, 3.61, 0], [0, 0, 4.3]]}, {"site": "N", "mean": -2.59, "tensor": [[-2.53, -0.66, 1.01], [-0.66, -2.53, 1.01], [1.05, 1.05, -2.72]]}]}, "structure": {"cell": {"a": 4.699, "c": 8.965}, "sites": [["Mg", "2a", 0, 0, 0], ["Zn", "4d", 0, 0.5, 0.25], ["W", "2b", 0, 0, 0.5], ["N", "8i", 0.2305, 0.2305, 0.3804]], "relaxed_in": "r²SCAN", "starting_structure": "a calculated one from the Alexandria database"}, "ground_state": {"method": "r²SCAN", "program": "dft", "energy_above_hull_meV_per_atom": 10, "magnetic_order": "none"}, "run_times": {"this_property": ["HSE06 single point (8 atoms, 75 k-points): 9 s on 16 vCPUs (AMD EPYC).", "HSE06 DFPT permittivity and Born charges with their ground state (8 atoms, 75 k-points, further k-points of its own for the field's response): 37 s on 16 vCPUs (Intel Xeon).", "Together these used 12 vCPU-minutes."]}}